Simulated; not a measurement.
{"formula": "BaMgPtGa2", "space_group": "Imm2", "property": "relaxed structure and formation energy", "method": {"name": "r²SCAN", "program": "our DFT code", "known_error": "On alloys and other crystals with few anions or none in our tests, it missed measured formation enthalpies by 0.05 eV per atom and volumes by 1.5% on average. Its competing phases and elements may have used any of our builds. Put on one zero, their energies agreed within 0.13 meV per atom in nine of ten, but about one magnetic run in fifty ended in another state."}, "notes": ["A learned potential took the relaxation's first steps, and DFT finished it. No distortion of lower symmetry was looked for, except any that an order of spins or orbitals brings, so the crystal may be unstable against one.", "The values with spin–orbit coupling rest on a further run, with no atom moved. All the others leave it out. In our tests on six compounds, our DFT code and VASP differed by 0.01 eV per atom on average in the coupling's effect on the formation energy.", "The hull is built from a list of measured and predicted phases of these elements, in the same method. Most of those were relaxed by a learned potential and then loosely by DFT, which in a few left the potential's cell as it was.", "In our tests the cohesive energies of 22 transition metals missed by 0.4 eV per atom on average, and a compound carries its elements' errors in proportion.", "The states at the Fermi level are averaged over about 0.1 eV.", "A label such as Ga1 counts that element's sites, in the structure's order.", "The formation energy is relative to bcc Ba, hcp Mg, fcc Pt and α-Ga.", "Our list of phases has no other structure of this formula, so none was compared."], "structure": {"cell": {"a": 4.571, "b": 4.534, "c": 10.968}, "sites": [["Ba", "2a", 0, 0, 0], ["Mg", "2b", 0, 0.5, 0.2514], ["Pt", "2a", 0, 0, 0.3763], ["Ga", "2a", 0, 0, 0.6078], ["Ga", "2b", 0, 0.5, 0.7552]], "relaxed_in": "r²SCAN", "before_relaxation": {"source": "a calculated one from the Alexandria database", "space_group": "Imm2", "cell": {"a": 4.592, "b": 4.6, "c": 11.073}, "sites": [["Ba", "2a", 0, 0, 0], ["Mg", "2b", 0, 0.5, 0.2517], ["Pt", "2a", 0, 0, 0.3745], ["Ga", "2a", 0, 0, 0.6056], ["Ga", "2b", 0, 0.5, 0.7564]]}}, "values": {"formation_energy_eV_per_atom": -0.656, "energy_above_hull_meV_per_atom": 77, "cohesive_energy_eV_per_atom": 3.68, "band_gap_eV": 0.0, "states_at_fermi_level_per_eV_per_atom": 0.41, "unenhanced_sommerfeld_coefficient_mJ_per_K2_per_mol_of_atoms": 0.97, "density_g_per_cm3": 7.25, "volume_Å3_per_atom": 22.73, "magnetic_order": "none", "formation_energy_with_spin_orbit_eV_per_atom": -0.641, "band_gap_with_spin_orbit_eV": 0.0, "states_at_fermi_level_with_spin_orbit_per_eV_per_atom": 0.42, "dimensions_of_bonding": 3, "is_polar": true, "nearest_neighbours_Å": {"Pt–Ga": 2.54, "Mg–Pt": 2.65, "Ba–Ga": 3.43}, "neighbours": {"Ba": "8 Ga (4 at 3.43, 2 at 3.51 and 2 at 3.61 Å), 4 Pt at 3.49 Å and 4 Mg (2 at 3.56 and 2 at 3.57 Å)", "Mg": "2 Pt at 2.65 Å, 6 Ga (2 at 2.78 and 4 at 3.22 Å) and 4 Ba (2 at 3.56 and 2 at 3.57 Å) [distorted cuboctahedron]", "Pt": "3 Ga (1 at 2.54 and 2 at 2.64 Å), 2 Mg at 2.65 Å and 4 Ba at 3.49 Å", "Ga1": "1 Pt at 2.54 Å, 2 Mg at 2.78 Å, 2 Ga at 2.78 Å and 4 Ba at 3.43 Å", "Ga2": "2 Pt at 2.64 Å, 2 Ga at 2.78 Å, 4 Mg at 3.22 Å and 4 Ba (2 at 3.51 and 2 at 3.61 Å) [distorted cuboctahedron]"}, "lowest_mixture_of_other_formulas": [{"formula": "Mg2PtGa", "space_group": "P6_3/mmc", "share_of_atoms": 0.4, "formation_energy_eV_per_atom": -0.709, "structure_is_from": "OQMD"}, {"formula": "BaGa2", "space_group": "P6/mmm", "share_of_atoms": 0.3, "formation_energy_eV_per_atom": -0.577, "structure_is_from": "the Materials Project"}, {"formula": "BaPtGa", "space_group": "P2_13", "share_of_atoms": 0.3, "formation_energy_eV_per_atom": -0.92, "structure_is_from": "OQMD"}], "energy_above_that_mixture_meV_per_atom": 77}, "notes_on_the_results": {"notes": ["No lower state came from starting with parallel or opposed spins."]}, "run_times": {"relaxation_and_ground_state": ["The learned potential PET-MAD, first guess at the structure, which DFT may not use (5 atoms): 10 s on 4 vCPUs (Intel Xeon).", "Our DFT code, r²SCAN single point, 8 runs: from 8 s (5 atoms, 288 k-points, light settings) to 40 s (10 atoms, 144 k-points, spin-polarised, light settings) on 4 vCPUs (AMD EPYC), summing to 3.0 min.", "Our DFT code, r²SCAN single point, 2 runs (10 atoms, 144 k-points, spin-polarised, light settings): 9 to 16 s each on 16 vCPUs (AMD EPYC).", "Our DFT code, r²SCAN relaxation (5 atoms, 320 k-points, 7 steps): 21 s on 4 vCPUs (AMD EPYC).", "Our DFT code, r²SCAN single point with band energies (5 atoms, 432 k-points, bands at 326 k-points): 38 s on 4 vCPUs (AMD EPYC).", "Our DFT code, r²SCAN single point with density of states (5 atoms, 243 k-points, 1,944-point k-mesh for the density of states): 22 s on 4 vCPUs (AMD EPYC).", "Our DFT code, r²SCAN+SOC single point with density of states (5 atoms, 243 k-points, 1,944-point k-mesh for the density of states): 21 s on 16 vCPUs (AMD EPYC).", "Together these used 30 vCPU-minutes."]}}